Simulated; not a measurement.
{"material": "amorphous Si₅₈B₄₂ oxynitride with 47% N", "nominal_atomic_percent": {"B": 17.15, "N": 27.81, "O": 31.36, "Si": 23.68}, "how_its_cells_were_made": "The learned potential PET-MAD-S 1.6 cooled 6 melts of about 100 atoms (starting temperature 4000 to 4300 K) at 110 to 120 K/ps, with its pressure corrected to DFT's, to 45% of their starting temperature, and then to 300 K in a few ps. VASP, in r²SCAN+rVV10 without spin, then relaxed each glass's atoms and volume at 0 K. Springs kept the hot anions from pairing. So fast a quench leaves more disorder than a real glass has, and the composition may really crystallise or unmix.", "caution": "Some of these results are doubtful; see the notes after them.", "cells": 6, "density": {"method": "The volume that VASP's r²SCAN+rVV10 gave after the learned potential's quench.", "known_error": "It was 4% from the measured density (root mean square) in 45 oxide glasses and dense films.", "g_per_cm3": 2.38}, "thermal_conductivity": {"method": "Calculated by the harmonic theory of Allen and Feldman, in r²SCAN+rVV10 without spin, by our plane-wave PAW DFT code. That relaxed each cell's atoms again at its volume, to 0.003 eV/Å, and found its force constants by perturbation theory, at 500 eV and Γ. They were interpolated to 4×4×4 wavevectors, with the long-ranged forces of the Born charges. A mode's diffusivity sums its couplings to the others by the heat flux, and we gave that sum's delta function a Gaussian's standard deviation of 1.8 to 2 meV, which is four spacings of the lower half of the modes. The modes have Bose–Einstein statistics, and the structure is frozen at every temperature. Anharmonicity, the long free paths of sound waves, any electrons' heat and a film's interfaces are left out.", "known_error": "It usually reads low, and it failed its check on films. For about 55 bulk oxide glasses at room temperature, it gave a median 0.8 of the measured value, and 0.65 to 1.1 for eight in ten. About a quarter of those were measured as diffusivities, which we multiplied by our own heat capacities. For 19 oxide and nitride films the median was 0.8 too, but that range was 0.5 to 1.6, and it predicted the changes between one laboratory's films no better than assuming none. In–Zn and In–Ga–Zn oxides read 0.45 to 0.75, and no oxide of Hf or Zr could be checked. Other temperatures are nearly unchecked, and the cold values can be much lower still, as Si₃N₄'s was at 100 K.", "numerical_tests": "In tests on three to fourteen oxide cells each, other k-points, a higher cutoff or HSE06 moved the value at 300 K by under 2%. Twice the atoms moved Al₂O₃'s by 2%, and SiO₂'s by −1 ± 8%. VASP's force constants, with our own sum, agreed within 3% in two cells.", "at_300_k_w_per_m_k": 0.928, "its_standard_error_over_the_cells": 0.04, "by_cell_at_300_k_w_per_m_k": {"1": 0.904, "2": 1.08, "3": 0.859, "4": 0.837, "5": 0.899, "6": 0.987}, "thermal_diffusivity_at_300_k_mm2_per_s": 0.514, "by_temperature_w_per_m_k": {"100 K": 0.383, "150 K": 0.577, "200 K": 0.725, "250 K": 0.839, "300 K": 0.928, "400 K": 1.05, "500 K": 1.14, "600 K": 1.19}}, "minimum_thermal_conductivity": {"method": "Cahill and Pohl's formula, for comparison, with the speeds of sound from Voigt's averages of VASP's r²SCAN+rVV10 elastic constants. For those a learned potential proposed how the ions follow a strain.", "known_error": "For about 75 oxides and nitrides, the value at 300 K was a median 1.0 times the measured one, and 0.7 to 1.6 for eight in ten. Such cells' Young's moduli average about a fifth under the measured ones, so the speeds are probably a tenth low.", "longitudinal_and_transverse_speeds_km_per_s": [7.49, 4.29], "at_300_k_w_per_m_k": 1.3, "at_high_temperature_w_per_m_k": 1.7}, "thermodynamics": {"method": "Our harmonic sums over the same r²SCAN+rVV10 modes of our DFT code, at constant volume.", "known_error": "They weren't checked against measurements. They leave out anharmonicity, expansion, the glass transition and the configurational entropy.", "heat_capacity_j_per_g_k": {"100 K": 0.222, "150 K": 0.377, "200 K": 0.52, "250 K": 0.648, "300 K": 0.759, "400 K": 0.934, "500 K": 1.06, "600 K": 1.14}, "vibrational_entropy_at_300_k_j_per_k_and_mole_of_atoms": 11.0, "zero_point_energy_mev_per_atom": 119.0}, "vibrations": {"method": "Our sums over the same harmonic r²SCAN+rVV10 modes and Allen–Feldman diffusivities of our DFT code, with the cells pooled. A participation ratio is 1 where all atoms share a mode's energy equally.", "known_error": "They weren't checked against measurements. In four cells of various glasses, VASP's wavenumbers agreed within about 5 cm⁻¹ (root mean square). So small a cell describes the lowest band poorly, and overstates a localised mode's participation ratio.", "columns": ["per cent of the modes", "their mean diffusivity in mm²/s", "per cent of the conductivity at 300 K", "their mean participation ratio at Γ", "per cent of the infrared intensity at Γ, by the Born charges of every cell"], "by_wavenumber_per_cm": {"0 to 100": [2.9, 1.096, 11.3, 0.41, 0.1], "100 to 200": [9.2, 0.731, 23.6, 0.42, 0.2], "200 to 300": [10.3, 0.619, 20.7, 0.44, 0.7], "300 to 400": [10.8, 0.534, 16.9, 0.46, 2.2], "400 to 500": [10.0, 0.419, 10.6, 0.44, 4.0], "500 to 600": [7.8, 0.344, 5.7, 0.38, 3.5], "600 to 700": [8.1, 0.301, 4.2, 0.33, 4.3], "700 to 800": [7.5, 0.27, 2.8, 0.33, 6.4], "800 to 900": [6.8, 0.198, 1.5, 0.26, 10.5], "900 to 1000": [6.4, 0.19, 1.0, 0.21, 13.1], "1000 to 1100": [6.1, 0.179, 0.7, 0.19, 16.1], "1100 to 1200": [4.8, 0.185, 0.4, 0.16, 9.7], "1200 to 1300": [3.8, 0.257, 0.3, 0.13, 13.4], "1300 to 1400": [2.9, 0.238, 0.2, 0.11, 7.3], "1400 to 1500": [1.8, 0.159, 0.1, 0.07, 5.3], "1500 to 1600": [0.2, 0.071, 0.0, 0.03, 0.4], "1600 to 1700": [0.1, 0.011, 0.0, 0.03, 0.1], "1700 to 1800": [0.1, 0.027, 0.0, 0.02, 0.6], "1800 to 1900": [0.2, 0.048, 0.0, 0.02, 1.4], "1900 to 2000": [0.2, 0.046, 0.0, 0.02, 0.7]}}, "dielectric_response": {"method": "Perturbation theory in r²SCAN+rVV10 by our DFT code, on a shifted 2×2×2 mesh, with the ions' part from the harmonic modes at Γ. One soft mode can dominate that part in a cell, so these are medians over every cell.", "known_error": "These weren't themselves checked against measurements. In 356 oxide cells both constants were a median 2% above those of a method in VASP, whose static constant erred by about 25% against measured oxides. That one was 1.6 to 1.8 times too high for five of nine films with much La or Zr, and only 0.4 to 0.6 of the four highest measured constants, those of Nb₂O₅, SrTa₂O₆, LaLuO₃ and a bismuth borate.", "electronic_dielectric_constant": 2.88, "static_dielectric_constant": 5.28, "mean_born_charges_e": {"B": 2.04, "N": -2.05, "O": -1.76, "Si": 3.24}}, "notes_on_the_results": {"caution": ["In these cells, as last relaxed in r²SCAN+rVV10 by our DFT code, boron has only two neighbours within 2 Å at 9 of 102 sites. The learned potential's fast quench often leaves such atoms, which a real glass needn't have. In r²SCAN+rVV10, cells with them typically have a harmonic mode at 1,800 to 2,100 cm⁻¹, which cells without them lack."]}, "run_times": ["r²SCAN+rVV10 relaxation, perturbation theory with a field and Allen–Feldman sums in our DFT code, 6 runs (98 to 103 atoms): 306 to 398 s each on 16 vCPUs (AMD EPYC)."]}